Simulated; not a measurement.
{"formula": "Li3Sc2PuSe6", "space_group": "C2/m", "property": "band gap", "method": {"name": "HSE06, without phonons or spin–orbit coupling", "program": "dft", "known_error": "We have no test on such magnets, and in our tests on four magnetic dioxides of actinides HSE06 missed the measured gap by 0.3 eV on average."}, "notes": ["Whether the gap is direct is judged in the zone of the magnetic cell, which is twice as large as the crystal's primitive cell and folds its bands.", "Spin–orbit coupling, which is left out, splits a partly filled f shell, and may change this gap markedly.", "The remaining notes are on the crystal's structure and ground state.", "A partly filled 5f shell has several states in r²SCAN, and a calculation can end in one that is up to 0.1 eV per atom above the lowest, with another gap and another ranking of the magnetic orders.", "r²SCAN puts the filled 5f levels of plutonium too high and the empty ones too low, so the real gap may be much wider than r²SCAN's.", "r²SCAN can choose the wrong magnetic order, or give one to a crystal that really has none."], "caution": "The crystal's structure or ground state is in some doubt; see the notes after the results.", "values": {"band_gap_eV": 1.99, "gap_type": "indirect", "least_direct_gap_eV": 2.14, "band_gap_with_spin_orbit_eV": null}, "structure": {"cell": {"a": 6.861, "b": 11.95, "c": 6.816, "beta": 109.77}, "sites": [["Li", "2a", 0, 0, 0], ["Li", "4g", 0, 0.3336, 0], ["Sc", "4h", 0, 0.1669, 0.5], ["Pu", "2d", 0, 0.5, 0.5], ["Se", "4i", 0.2314, 0, 0.7469], ["Se", "8j", 0.2431, 0.1759, 0.2555]], "relaxed_in": "r²SCAN", "starting_structure": "a calculated one from the Alexandria database"}, "ground_state": {"method": "r²SCAN", "program": "dft", "energy_above_hull_meV_per_atom": 10, "band_gap_eV": 0.96, "band_gap_with_spin_orbit_eV": 0.76, "magnetic_order": "antiferromagnetic", "kind_of_order_is_decided_in_this_method": false}, "notes_on_the_results": {"notes": ["HSE06 with spin–orbit coupling isn't set up here for magnets. The change that the coupling makes in r²SCAN would leave a gap of 1.79 eV, but what it does to this partly filled shell there needn't hold in HSE06.", "The remaining notes are on the crystal's structure and ground state.", "The ground state's moments on plutonium are the spins alone, without the orbital moments that spin–orbit coupling brings. The real moments on plutonium, and their order, may be quite different, or they may vanish.", "The magnetic order is undecided, since the lowest states are too close to rank with confidence.", "The gap depends on the order: in r²SCAN and on the same k-points, another state, with a net moment of 5.0 μB per formula unit, has a gap that is 0.14 eV narrower.", "The ground state's band edges weren't searched for again with spin–orbit coupling, so its gap with that may be too wide."]}, "run_times": {"this_property": ["HSE06 single point with band energies, 2 runs (24 atoms, 18 k-points, bands at 9 k-points, spin-polarised): 23 to 24 min each on 32 vCPUs (Intel Xeon).", "PBEsol+U single point, 2 runs (24 atoms, 9 k-points, spin-polarised): 25 to 42 s each on 4 vCPUs (Intel Xeon).", "PBEsol+U search for the lowest filling of the orbitals (24 atoms, 9 k-points, spin-polarised, light settings): 5.1 min on 4 vCPUs (Intel Xeon).", "Together these used 25 vCPU-hours."]}}